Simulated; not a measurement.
{"formula": "SnTaS2", "space_group": "P6_3/mmc", "property": "band gap", "method": {"name": "HSE06, without phonons or spin–orbit coupling, but for the values that name the coupling", "program": "dft", "known_error": "In our tests HSE06 closed several narrow gaps, of up to 0.3 eV, and an optical one of 0.75 eV. A zero can also be false where the real crystal has a lower symmetry."}, "notes": ["The calculation keeps the crystal's symmetry, so it could miss a gap that needs orbitals or charges to order, or atoms to pair."], "structure": {"cell": {"a": 3.328, "c": 17.54}, "sites": [["Sn", "2a", 0, 0, 0], ["Ta", "2c", "1/3", "2/3", 0.25], ["S", "4e", 0, 0, 0.1616]], "relaxed_in": "r²SCAN", "starting_structure": "a measured one from the Crystallography Open Database"}, "values": {"band_gap_eV": 0.0, "band_gap_with_spin_orbit_eV": 0.0}, "measured": ["Measured: band gap 0 eV (a metal, no gap)."], "ground_state": {"method": "r²SCAN", "program": "dft", "energy_above_hull_meV_per_atom": 2, "band_gap_eV": 0.0, "band_gap_with_spin_orbit_eV": 0.0, "magnetic_order": "none"}, "notes_on_the_results": {"notes": ["When HSE06 is made self-consistent with spin–orbit coupling, there is still no gap.", "The remaining notes are on the crystal's structure and ground state.", "Spin–orbit coupling takes the ground state's density of states at the Fermi level from 0.25 to 0.31 per eV per atom."]}, "run_times": {"this_property": ["HSE06 single point with band energies (8 atoms, 128 k-points, bands at 5 k-points): 91 s on 16 vCPUs (Intel Xeon).", "HSE06 single point (8 atoms, 128 k-points): 32 s on 16 vCPUs (AMD EPYC).", "r²SCAN+SOC single point with band energies (8 atoms, 200 k-points, with a search for the band edges): 37 s on 16 vCPUs (AMD EPYC).", "HSE06+SOC single point with band energies (8 atoms, 128 k-points, bands at 1 k-point): 3.1 min on 16 vCPUs (AMD EPYC).", "Together these used 92 vCPU-minutes."]}}